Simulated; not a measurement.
{"formula": "HoPtBi", "space_group": "F-43m", "property": "Seebeck coefficient against doping and temperature", "of": {"carriers": "electrons"}, "method": {"name": "Boltzmann equation at a constant relaxation time, on HSE06's bands without spin–orbit coupling, as our own script fitted them to its levels and r²SCAN's", "program": "Our DFT code and BoltzTraP2 26.3.1", "known_error": "In our tests on five undoped semimetals at 300 K, it had the wrong sign in two, and missed the measured coefficients by 8 to 79 μV/K, while it gave another, Fe₂VAl, a false gap of about 1 eV. In later tests with our DFT code on ScAs and WSi₂, whose bands overlap by over 1 eV, it had the right signs, and missed their small coefficients by up to 7 μV/K. Our only test on a doped crystal whose bands overlap by over 0.1 eV in r²SCAN was Cu₃SbSe₄, which is really a semiconductor, and there it missed measured coefficients by up to 370 μV/K. Those tests were with spin–orbit coupling."}, "notes": ["BoltzTraP2 interpolated the bands from 121 k-points that symmetry leaves distinct, and misses further points near the edges by about 3 meV.", "Each mass is that of one parabolic band with as many electrons and the same conductivity or Seebeck coefficient. Those are of the electrons alone, and count the undoped crystal's own among them.", "While one sign of carrier conducts, the coefficient depends on how the relaxation time changes with energy, and not on its length. The second set of values has scattering in proportion to the density of states, which in doped crystals missed measurements by more, nearly always falling short, and sometimes had the wrong sign.", "Doping only moves the Fermi level in the static crystal's bands, which is crude at 10²¹ per cm³. Phonon drag and polarons are left out, and whether the crystal can be so doped or so heated isn't calculated.", "The remaining notes are on the crystal's structure and ground state.", "Ho is calculated as trivalent, with its 4f electrons held in the core, so their moment and levels are left out. Its PAW file is pslibrary's, regenerated with an added f projector that was set by agreement with VASP.", "The ground state's values with spin–orbit coupling are our DFT code's without it, plus the changes that VASP finds in r²SCAN, since our DFT code can't add it with our PAW files that hold 4f electrons in the core."], "caution": "Some of these results are doubtful; see the notes after them.", "structure": {"cell": {"a": 6.668}, "sites": [["Ho", "4a", 0, 0, 0], ["Pt", "4c", 0.25, 0.25, 0.25], ["Bi", "4b", 0.5, 0.5, 0.5]], "relaxed_in": "r²SCAN", "starting_structure": "a calculated one from the Materials Project"}, "values": {"net_doping_per_cm3": [1e+18, 1e+19, 1e+20, 1e+21], "seebeck_coefficient_microvolt_per_K": {"300 K": [19, -89, -47, null], "600 K": [38, -25, -90, null], "900 K": [40, 9, -117, null]}, "seebeck_coefficient_with_scattering_by_density_of_states_microvolt_per_K": {"300 K": [-62, -47, -10, null], "600 K": [-41, -48, -24, null], "900 K": [-27, -33, -35, null]}, "conductivity_over_relaxation_time_1e18_per_ohm_m_s": {"300 K": [1.1, 1.7, 11, null], "600 K": [3.0, 3.1, 10, null], "900 K": [5.7, 5.7, 10, null]}, "undoped_seebeck_coefficient_microvolt_per_K": {"300 K": 43, "600 K": 46, "900 K": 43}, "undoped_seebeck_coefficient_with_scattering_by_density_of_states_microvolt_per_K": {"300 K": -60, "600 K": -40, "900 K": -26}, "undoped_conductivity_over_relaxation_time_1e18_per_ohm_m_s": {"300 K": 1.1, "600 K": 3.0, "900 K": 5.7}, "undoped_carriers_of_each_sign_per_cm3": {"300 K": 3.4e+18, "600 K": 1.2e+19, "900 K": 2.5e+19}, "fermi_level_above_the_conduction_band_bottom_eV": {"300 K": [0.03, 0.08, 0.28, null], "600 K": [0.05, 0.08, 0.26, null], "900 K": [0.07, 0.09, 0.24, null]}, "conductivity_mass_in_electron_masses": {"300 K": [0.16, 0.18, 0.27, null], "600 K": [0.21, 0.21, 0.28, null], "900 K": [0.25, 0.25, 0.29, null]}, "seebeck_mass_in_electron_masses": {"300 K": [0.18, 0.2, 0.34, null], "600 K": [0.24, 0.25, 0.35, null], "900 K": [0.31, 0.32, 0.4, null]}, "highest_power_factor_over_relaxation_time_1e10_W_per_m_K2_s": {"300 K": 2.6, "600 K": 12, "900 K": 35}, "doping_at_that_power_factor_per_cm3": {"300 K": 4e+20, "600 K": 4e+20, "900 K": 5e+20}, "seebeck_coefficient_at_that_power_factor_microvolt_per_K": {"300 K": -29, "600 K": -62, "900 K": -100}, "with_a_coefficient_of_at_least_100_microvolt_per_K": {"highest_power_factor_over_relaxation_time_1e10_W_per_m_K2_s": {"600 K": 7.2}, "doping_at_that_power_factor_per_cm3": {"600 K": 6e+19}, "seebeck_coefficient_at_that_power_factor_microvolt_per_K": {"600 K": -100}}, "gap_of_these_bands_eV": 0.0}, "ground_state": {"method": "r²SCAN", "program": "our DFT code", "energy_above_hull_meV_per_atom": 0, "magnetic_order_without_4f_moments": "none"}, "notes_on_the_results": {"notes": ["The bands are r²SCAN's, corrected by a fit to HSE06's own levels at 58 k-points. Near the edges the fit misses a point that is left out of it by about 2 meV, on average.", "The bands have next to no gap or overlap, against next to no gap or overlap in r²SCAN. A narrow gap or an overlap can change much with the method, and these results with it. The 4f electrons of Ho are held in the core. That leaves out their moments, which would scatter the carriers, and their levels, which may lie in the gap and trap them.", "Within 0.3 eV of their bottom, the conduction bands have minima at Γ (one valley).", "These bands leave out spin–orbit coupling, which our DFT code can't give with the PAW files that we made to hold 4f in the core. It would change the coefficient wherever it splits or moves a band's edge. In VASP's r²SCAN, the bands have an overlap of 0.11 eV with it, and a gap or overlap of under 0.05 eV without.", "If the real crystal has a gap, even HSE06 may leave it too narrow or closed, since the structure was relaxed without one, which can move the bonds that set it.", "The undoped crystal's own electrons and holes change the coefficient by 10 μV/K or more up to 10¹⁹ per cm³ at 300 K, up to 10¹⁹ at 600 K and up to 10²⁰ at 900 K, and the second set's often at heavier doping and lower temperature too. Those values, of which some even have their sign reversed, hang on the gap, and on giving electrons and holes the same relaxation time.", "The undoped values hang on the gap, and the coefficient above all on the assumption that electrons and holes have the same relaxation time. At 300, 600 and 900 K the two sets disagree even in its sign, so the bands alone don't settle it.", "A null Seebeck coefficient at one doping is where the Fermi level would lie over 0.5 eV beyond the gap, which wasn't calculated.", "The highest power factor is sought among the dopings of 10¹⁷ to 10²¹ per cm³ that give the coefficient the carriers' own sign, and leave the Fermi level within 0.5 eV of the gap. At 300, 600 and 900 K it is still rising at one of those limits. At 300 and 600 K its coefficient is under 100 μV/K in size, so the carriers' own conduction of heat would leave a poor thermoelectric.", "The remaining notes are on the crystal's structure and ground state.", "The ground state's bands, in r²SCAN, touch or overlap only slightly, and that functional can close a real gap."]}, "run_times": {"this_property": ["Our DFT code, r²SCAN single point with band energies, 6 runs (3 atoms, 9×9×9 k-mesh): from 8 s (bands at 4 k-points) to 14 s (bands at 55 k-points) on 4 vCPUs (Intel Xeon), summing to 64 s.", "Gaussian-process model of a hybrid's correction to the bands, 3 runs: 1 s each on 4 vCPUs (AMD EPYC), summing to 3 s.", "Our DFT code, HSE06 single point with band energies, 2 runs (3 atoms, 5×5×5 k-mesh, light settings): 36 s (bands at 20 k-points) and 86 s (bands at 28 k-points) on 16 vCPUs.", "BoltzTraP2, band interpolation and Boltzmann transport (3 atoms, 4 bands, 121 irreducible k-points): 13 s on 4 vCPUs (AMD EPYC).", "BoltzTraP2, band interpolation and search for valleys (3 atoms, 4 bands, 121 irreducible k-points): 14 s on 4 vCPUs (AMD EPYC).", "Together these used 39 vCPU-minutes."]}}